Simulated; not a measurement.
{"formula": "SrRhPdSnSb", "space_group": "P4/nmm", "property": "Mössbauer parameters", "of": {"nucleus": "119Sn"}, "method": {"name": "r²SCAN", "program": "dft", "known_error": "In our tests its isomer shifts missed 27 measured ones by 0.12 mm/s on average, and its splittings were typically a quarter off, and too large for tin(II)."}, "notes": ["The parameters are for atoms at rest. Velocities are for the γ ray of 23.87 keV. The splitting has the sign of eQVzz, for the excited level's tabulated quadrupole moment Q of −132 mb (Stone, IAEA, INDC(NDS)-0833, 2021).", "The isomer shift is against CaSnO₃ or SnO₂, from the density at the nucleus by a straight line that is fitted to the measured shifts of 27 sites. How well it ranks similar crystals hasn't been tested.", "Spin–orbit coupling is left out, which can move the gradients at and beside Sn and Sb. In our tests it moved some heavy elements' by next to nothing, and Bi's in Bi₂Se₃ by over half."], "values": {"sites": {"Sn": {"isomer_shift_mm_per_s": 1.72, "quadrupole_splitting_mm_per_s": 0.45, "Vzz_1e21_V_per_m2": -5.48, "asymmetry": 0, "Vzz_axis": "along c"}}}, "structure": {"origin_choice": 2, "cell": {"a": 4.622, "c": 10.609}, "sites": [["Sr", "2c", 0.25, 0.25, 0.2425], ["Rh", "2c", 0.25, 0.25, 0.6242], ["Pd", "2a", 0.75, 0.25, 0], ["Sn", "2b", 0.75, 0.25, 0.5], ["Sb", "2c", 0.25, 0.25, 0.8672]], "relaxed_in": "r²SCAN", "starting_structure": "a calculated one from the Open Quantum Materials Database"}, "ground_state": {"method": "r²SCAN", "program": "dft", "energy_above_hull_meV_per_atom": 19, "magnetic_order": "none"}, "notes_on_the_results": {"notes": ["By Löwdin's projections, Sn's valence shell holds 1.32 s and 2.65 p electrons, of which the p orbital along the axis of Vzz holds 0.97 electrons, and the two across it 0.84 each on average. These counts move charge from anions to cations, so they compare only between sites with like neighbours, and to about 0.03 electron. In our tests an imbalance of under 0.2 electron followed the gradient poorly. In a few test crystals an s electron was worth about +3.6 mm/s of shift, and a p electron −0.4."]}, "run_times": {"this_property": ["r²SCAN single point with electric field gradients (10 atoms, 1,690 k-points): 19 s on 16 vCPUs (AMD EPYC).", "r²SCAN single point with electric field gradients (10 atoms, 784 k-points): 48 s on 4 vCPUs (Intel Xeon).", "r²SCAN single point (10 atoms, 384 k-points): 36 s on 4 vCPUs (Intel Xeon).", "Together these used 11 vCPU-minutes."]}}